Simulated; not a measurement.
{"formula": "PbS", "space_group": "Fm-3m", "property": "spin–orbit splittings at the band edges", "method": {"name": "r²SCAN with spin–orbit coupling", "program": "dft", "known_error": "In our tests on 11 semiconductors with no atom heavier than tellurium, r²SCAN's split-off energies were typically 5% under the measured ones (in Carrier and Wei, arXiv:cond-mat/0403409), while its gaps are usually too narrow, and its spin splittings have had only one test against measurement (Sakano et al., arXiv:1205.3005)."}, "notes": ["The bands, and so the gap, were made self-consistent with spin–orbit coupling, with no atom moved.", "The crystal has an inversion, which with time reversal keeps every level twofold, so no band's spins are split.", "The remaining notes are on the crystal's structure and ground state.", "The ground state's two gaps alone don't show whether spin–orbit coupling has inverted the bands.", "Without spin–orbit coupling, the gap in r²SCAN+rVV10 of a compound of Pb, Bi or Po can be far wider than the real one, as it is in PbTe and Bi₂Te₃.", "With spin–orbit coupling a gap in r²SCAN+rVV10 is usually too narrow, unless the bands are inverted, so it needn't be nearer the real one than the gap without."], "caution": "Some of these results are doubtful; see the notes after them.", "structure": {"cell": {"a": 5.941}, "sites": [["Pb", "4a", 0, 0, 0], ["S", "4b", 0.5, 0.5, 0.5]], "relaxed_in": "r²SCAN+rVV10", "starting_structure": "a calculated one from the Materials Project"}, "values": {"r²SCAN_gap_without_the_coupling_eV": 0.63, "r²SCAN_gap_with_the_coupling_eV": 0.13, "valence_spin_splitting_meV": 0, "valence_spin_splitting_coefficient_α_eV_Å": 0, "conduction_spin_splitting_meV": 0, "conduction_spin_splitting_coefficient_α_eV_Å": 0}, "measured": ["The measured band gap is 0.289 eV, at 4.2 K, by infrared absorption spectroscopy, on a natural sample, taken here to be of the form with space group Fm-3m (Lian, thesis, 2005).", "A measured gap includes the effects of vibrations and of spin–orbit coupling, which usually narrow it, and an optical one is lower again by the exciton's binding. Where the gap is indirect, a value that isn't said to be direct or indirect may be the lowest direct gap.", "Measured: band gap 0.41 eV (direct).", "Measured: band gap 0.41 eV (bulk)."], "ground_state": {"method": "r²SCAN+rVV10", "program": "dft", "energy_above_hull_meV_per_atom": 0, "magnetic_order": "none"}, "notes_on_the_results": {"notes": ["In so narrow a gap the coupling may have inverted the bands, which this calculation doesn't check.", "Without the coupling, neither edge is a threefold level that lies clear of the other bands, so no split-off energy is given.", "The remaining notes are on the crystal's structure and ground state.", "The crystal's relaxation began in space group R3m with 2 atoms in the primitive cell, and ended within 0.03 Å of the higher symmetry of space group Fm-3m."]}, "run_times": {"this_property": ["r²SCAN single point, 2 runs (2 atoms): 5 s (6×6×6 k-mesh) and 6 s (9×9×9 k-mesh) on 4 vCPUs (AMD EPYC).", "r²SCAN single point with band energies, 2 runs (2 atoms, 432 k-points): 6 s (bands at 30 k-points) and 9 s (bands at 249 k-points) on 4 vCPUs (AMD EPYC).", "r²SCAN+SOC single point with band energies (2 atoms, 7×7×7 k-mesh, with a search for the band edges over many further k-points): 8 s on 4 vCPUs (AMD EPYC).", "Together these used 2.3 vCPU-minutes."]}}